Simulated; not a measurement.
{"formula": "RbLiPa2S5", "space_group": "I4/mcm", "property": "relaxed structure and formation energy", "method": {"name": "r²SCAN", "program": "dft", "known_error": "On compounds of Pa to Cm in our tests, with or without rVV10, it missed over 50 measured formation enthalpies by 0.07 to 0.08 eV per atom and 147 volumes by 2.2% on average. Its competing phases and elements may have used any of our builds. Put on one zero, their energies agreed within 0.13 meV per atom in nine of ten, but about one magnetic run in fifty ended in another state."}, "notes": ["A learned potential took the relaxation's first steps, and DFT finished it. No distortion of lower symmetry was looked for, except any that an order of spins or orbitals brings, so the crystal may be unstable against one.", "The values with spin–orbit coupling rest on a further run, with no atom moved and the spins started along c. All the others leave it out. With Pa to Cm we haven't tested the coupling's effect on the formation energy against measurement, and it can differ much between functionals and between programs.", "The hull is built from a list of measured and predicted phases of these elements, in the same method. Most of those were relaxed by a learned potential and then loosely by DFT, which in a few left the potential's cell as it was.", "In our tests the cohesive energies of Th to Cm missed by up to 1 eV per atom.", "A label such as S1 counts that element's sites, in the structure's order.", "The formation energy is relative to bcc Rb, bcc Li, tetragonal Pa and orthorhombic S₈.", "Our list of phases has no other structure of this formula, so none was compared.", "Few compounds of Pa have been made, so a missing competing phase is likelier than usual.", "A partly filled 5f shell has several states in r²SCAN, and a calculation can end in one that is up to 0.1 eV per atom above the lowest, with another gap and another ranking of the magnetic orders.", "The moments on protactinium are the spins alone, without the orbital moment, which opposes the spin and is usually as large or larger. The real moments on protactinium, and their order, may be quite different, or they may vanish.", "Protactinium has no stable isotope, so this crystal is radioactive.", "With spin–orbit coupling a gap in r²SCAN is usually too narrow, so it needn't be nearer the real one than the gap without.", "r²SCAN can choose the wrong magnetic order, or give one to a crystal that really has none."], "caution": "Some of these results are doubtful; see the notes after them.", "structure": {"cell": {"a": 7.646, "c": 14.204}, "sites": [["Rb", "4a", 0, 0, 0.25], ["Li", "4b", 0, 0.5, 0.25], ["Pa", "8h", 0.1603, 0.6603, 0], ["S", "4c", 0, 0, 0], ["S", "16l", 0.145, 0.645, 0.3784]], "relaxed_in": "r²SCAN", "before_relaxation": {"source": "a calculated one from the Alexandria database", "space_group": "I4/mcm", "cell": {"a": 7.644, "c": 14.302}, "sites": [["Rb", "4a", 0, 0, 0.25], ["Li", "4b", 0, 0.5, 0.25], ["Pa", "8h", 0.1615, 0.6615, 0], ["S", "4c", 0, 0, 0], ["S", "16l", 0.1436, 0.6436, 0.3799]]}}, "values": {"formation_energy_eV_per_atom": -1.842, "energy_above_hull_meV_per_atom": 0, "cohesive_energy_eV_per_atom": 5.16, "band_gap_eV": 0.13, "gap_is_direct": false, "least_direct_gap_eV": 0.24, "density_g_per_cm3": 5.72, "volume_Å3_per_atom": 23.07, "magnetic_order": "ferromagnetic", "kind_of_order_is_decided_in_this_method": false, "net_moment_μB_per_formula_unit": 2.0, "formation_energy_with_spin_orbit_eV_per_atom": -1.848, "band_gap_with_spin_orbit_eV": 0.0, "dimensions_of_bonding": 3, "is_polar": false, "nearest_neighbours_Å": {"Li–S": 2.4, "Pa–S": 2.72, "Rb–S": 3.45}, "neighbours": {"Rb": "10 S (8 at 3.45 and 2 at 3.55 Å)", "Li": "4 S at 2.40 Å [LiS₄, with angles of 81 and 125°]", "Pa": "8 S (2 at 2.72, 2 at 2.87 and 4 at 2.91 Å) and 1 Pa at 3.47 Å", "S1": "4 Pa at 2.87 Å and 2 Rb at 3.55 Å", "S2": "1 Li at 2.40 Å, 3 Pa (1 at 2.72 and 2 at 2.91 Å) and 2 Rb at 3.45 Å"}, "shortest_distances_of_other_pairs_Å": {"Rb–Li": 3.82, "Li–Pa": 3.95}, "lowest_mixture_of_other_formulas": [{"formula": "RbLiPaS3", "space_group": "Cmcm", "share_of_atoms": 0.598, "formation_energy_eV_per_atom": -1.794, "structure_is_from": "OQMD"}, {"formula": "LiPa8S17", "space_group": "C2/m", "share_of_atoms": 0.296, "formation_energy_eV_per_atom": -1.899, "structure_is_by_analogy": true}, {"formula": "Pa7S12", "space_group": "P-6", "share_of_atoms": 0.054, "formation_energy_eV_per_atom": -1.924, "structure_is_by_analogy": true}, {"formula": "Rb2Pa2S5", "space_group": "Cmce", "share_of_atoms": 0.051, "formation_energy_eV_per_atom": -1.838, "structure_is_from": "Alexandria"}], "energy_above_that_mixture_meV_per_atom": -8}, "notes_on_the_results": {"notes": ["Through its 4 S, Li shares edges with 4 Pa, and corners with 4 Pa. Through its 8 S, Pa shares faces with 5 Pa, edges with 2 Li, and corners with 2 Li and 2 Pa. That count leaves out Rb.", "The relaxed crystal is itself among the listed phases, one from Alexandria.", "The magnetic order is undecided, since the lowest states are too close to rank with confidence.", "The band gap is indirect, from the zone-boundary point k = (0, 0, 1) to a point near k = (0.39, 0.28, 0). Both edges of the gap belong to the majority spin. The least direct gap within one spin lies at Γ. r²SCAN puts the filled 5f levels of protactinium too high and the empty ones too low, so the real gap may be much wider than r²SCAN's. Here k is in the reciprocal axes of the conventional cell.", "With spin–orbit coupling any gap is at most 0.02 eV."]}, "run_times": {"relaxation_and_ground_state": ["The learned potential PET-MAD, first guess at the structure, which DFT may not use (18 atoms): 10 s on 4 vCPUs (AMD EPYC).", "r²SCAN single point, 4 runs (18 atoms): from 11 s (75 k-points, light settings) to 25 s (3×3×3 k-mesh, spin-polarised) on 4 vCPUs (Intel Xeon), summing to 77 s.", "r²SCAN single point, 12 runs (spin-polarised): from 11 s (36 atoms, 32 k-points, light settings) to 58 s (72 atoms, 16 k-points, light settings) on 16 vCPUs (Intel Xeon), summing to 5.3 min.", "r²SCAN relaxation, 2 runs (spin-polarised): 27 s (18 atoms, 5×5×5 k-mesh, 6 steps) and 47 s (36 atoms, 36 k-points, 5 steps) on 16 vCPUs (Intel Xeon).", "r²SCAN single point (18 atoms, 75 k-points, spin-polarised, light settings): 51 s on 16 vCPUs (Intel Xeon).", "r²SCAN single point with band energies, 2 runs (18 atoms, 128 k-points, spin-polarised): 17 s (bands at 22 k-points) and 25 s (bands at 39 k-points) on 16 vCPUs (Intel Xeon).", "r²SCAN single point with band energies (18 atoms, 32 k-points, bands at 9 k-points, spin-polarised): 41 s on 4 vCPUs (Intel Xeon).", "r²SCAN+SOC single point with band energies (18 atoms, 32 k-points, bands at 9 k-points): 32 s on 16 vCPUs (Intel Xeon).", "Together these used 2.4 vCPU-hours."]}}